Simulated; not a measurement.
{"formula": "Y3Pd5Cu2", "space_group": "P4/mbm", "property": "Bader charges", "method": {"name": "r²SCAN, with Bader's analysis of the density", "program": "our DFT code", "known_error": "In our tests on over 100 crystals, our DFT code's and VASP's mean charges of an element differed by 0.01 e in the median, and by about 0.3 e at most, in perchlorates, where our DFT code's match a calculation with all the electrons."}, "notes": ["Sites are numbered by element in the order of the structure's list, and are given only where an element's atoms differ by 0.05 e or more.", "A Bader charge is not an oxidation state: in a salt it's usually smaller, and in an alloy it also counts how the atoms share the space.", "Our own script averages the atoms' charges, and gives any maximum of the density on a bond between two like atoms of a non-metal or metalloid to those atoms.", "Electrons between the atoms, as in an electride, count as an atom's unless the density has a maximum there."], "structure": {"cell": {"a": 9.637, "c": 3.883}, "sites": [["Y", "2a", 0, 0, 0], ["Y", "4g", 0.1737, 0.6737, 0], ["Pd", "2c", 0, 0.5, 0.5], ["Pd", "8j", 0.0731, 0.2137, 0.5], ["Cu", "4g", 0.3805, 0.8805, 0]], "relaxed_in": "r²SCAN", "starting_structure": "a calculated one from the Alexandria database"}, "values": {"mean_charges_e": {"Y": 1.72, "Pd": -0.95, "Cu": -0.2}, "charges_of_unlike_sites_e": {"Y1": 1.66, "Y2": 1.75, "Pd1": -0.68, "Pd2": -1.02}, "mean_basin_volumes_Å3": {"Y": 15.1, "Pd": 21.7, "Cu": 13.2}}, "ground_state": {"method": "r²SCAN", "program": "our DFT code", "energy_above_hull_meV_per_atom": 42, "magnetic_order": "none"}, "run_times": {"this_property": ["Our DFT code, r²SCAN single point with Bader charges (20 atoms, 252 k-points): 45 s on 16 vCPUs (Intel Xeon)."]}}